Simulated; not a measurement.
{"formula": "Sr8As5Br", "space_group": "I-4", "property": "refractive index and optical absorption", "method": {"name": "r²SCAN+rVV10 by independent particles, moved to HSE06's gap, without excitons, local fields, phonons or spin–orbit coupling", "program": "dft", "known_error": "In our tests on 54 crystals with direct gaps over 1.2 eV, it missed the refractive index measured below the gap by 3% on average, while Abbe numbers were about a quarter too high, and absorption near the edge was often only half the measured."}, "notes": ["The onsets share the error of HSE06's gap. In our tests on 150 semiconductors to which it gave 1 to 4 eV, HSE06 missed the measured gap by 0.3 eV on average, and was up to about 1 eV too narrow in ionic ones.", "The remaining notes are on the crystal's structure and ground state.", "The gap in r²SCAN+rVV10 is typically 20 to 30% too narrow, by our tests."], "caution": "Some of these results are doubtful; see the notes after them.", "values": {"refractive_index_at_long_wavelengths": 2.73, "electronic_permittivity": 7.48, "refractive_index_at_589_nm": 3.39, "refractive_index_at_589_nm_by_polarisation": {"across c": 3.33, "along c": 3.52}, "birefringence_at_long_wavelengths": 0.046, "birefringence_at_589_nm": 0.192, "abbe_number": null, "onset_of_direct_absorption_at_1_per_μm_eV": 2.01, "onset_above_band_gap_eV": 0.13, "onset_of_direct_absorption_at_10_per_μm_eV": 2.4, "direct_absorption_at_589_nm_per_μm": 2.1, "efficiency_of_an_ideal_solar_cell_0.5_μm_thick_by_direct_absorption_percent": 21.5}, "structure": {"cell": {"a": 9.457, "c": 9.433}, "sites": [["Sr", "8g", 0.0702, 0.3109, 0.9312], ["Sr", "8g", 0.0726, 0.17, 0.3067], ["As", "2a", 0, 0, 0], ["As", "8g", 0.1323, 0.2484, 0.6194], ["Br", "2c", 0, 0.5, 0.25]], "relaxed_in": "r²SCAN+rVV10", "starting_structure": "a calculated one, made by putting other elements into a structure from the Materials Project or the Crystallography Open Database and relaxing it with the learned potential PET-OMat"}, "ground_state": {"method": "r²SCAN+rVV10", "program": "dft", "energy_above_hull_meV_per_atom": 0, "magnetic_order": "none"}, "notes_on_the_results": {"notes": ["Every transition is moved up by 0.21 eV, which makes the least direct gap 1.88 eV, as in HSE06. That is also its band gap.", "The transition across r²SCAN+rVV10's least direct gap, at Γ, is allowed: its Kane energy 2|p|²/m is 1.31 eV, as a mean over polarisations (2.0 across c and 0.00 along c). That is summed over the 2 transitions within about 0.03 eV of the lowest. Another strong transition lies only 0.11 eV higher, and isn't counted.", "Some polarisation reaches 1 per μm at 1.99 eV, and at 2.17 eV all of them do, a spread of 0.18 eV. By axis, it is first reached at 2.17 eV across c and 1.99 eV along c.", "Up to 9 eV, the mean ε₂, smoothed by 0.1 eV, has peaks of 12 at 3.0 eV and 8.4 at 5.1 eV.", "Light of 589 nm lies above the direct gap, so the index there is the real part of a complex one, which we haven't tested and which can change fast with the wavelength. The mean index rises by 0.6228 from 656 to 486 nm, for an Abbe number of 3.9, which doesn't count, since the crystal absorbs at or near those wavelengths.", "Sunlight (AM1.5G) offers 17.5 mA/cm² above the band gap of 1.88 eV, of which a film 500 nm thick on a mirror, with no reflection at its front, absorbs 14.8. With only the radiative loss of a perfect absorber with that gap, a film's efficiency would be 21.5%.", "Spin–orbit coupling, which is left out, narrows the band gap by 0.08 eV, and may move the onsets by as much."]}, "run_times": {"this_property": ["HSE06 single point with band energies (14 atoms, 3×3×3 k-mesh, bands at 5 k-points): 57 s on 16 vCPUs (AMD EPYC).", "r²SCAN+rVV10 single point with independent-particle optics (14 atoms, 45 k-points, 195 bands, k·p interpolation between the k-points): 1.8 min on 4 vCPUs (Intel Xeon).", "r²SCAN+rVV10 single point with independent-particle optics (14 atoms, 45 k-points, 1 k-point for the optics, 67 empty bands): 61 s on 4 vCPUs (Intel Xeon).", "Together these used 26 vCPU-minutes."]}}